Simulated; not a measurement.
{"formula": "Ag2Se", "space_group": "Cmcm", "property": "orbital make-up of the electronic states", "method": {"name": "r²SCAN, with Löwdin's projections of the states", "program": "our DFT code", "known_error": "In our tests on 61 crystals, our DFT code and VASP agreed within 0.05 eV on a centre and 1 point on a share nine times in ten, but another choice of orbitals often changes a share by 10 to 60% of itself, and typically moves a centre by 0.1 eV, or by 0.3 for an early metal's d and 0.7 for a metal's p."}, "notes": ["Our DFT code projects the states on free atoms' orbitals, made orthogonal by Löwdin's method, and our own script averages over energy, so counts and shares are approximate.", "A shell's centre is the mean energy of the middle 80% of its filled states, over all its element's atoms, and its marks are the means around their 10% and 90% points. Its count includes its share of the bonds, so a formally empty shell has one too.", "Energies are from the Fermi level, and states are counted down to −12 eV, or −17 for Se 4p. A shell may have gaps between its marks, so its centre is a mean and needn't be a level. Weight in a distant band can pull a mark far out, and the centre too.", "Densities of states are of both spins, and are converged to about 5%, except beside narrow peaks and in dips. Those at the Fermi level are averaged over about 0.1 eV, so beside a steep edge they take in its tail.", "The rest of the states lies in shells that aren't named, such as most elements' outer s, or in no orbital, as between the atoms. Most metals' empty p shells aren't projected on, so their neighbours' counts and shares take in part of that weight.", "These states are calculated without spin–orbit coupling, which would split Se 4p.", "The remaining notes are on the crystal's structure and ground state.", "r²SCAN puts Cu's and Ag's filled d levels too high, so such a compound's gap is typically 0.6 to 1.1 eV too narrow, and can close."], "structure": {"cell": {"a": 3.977, "b": 13.647, "c": 4.254}, "sites": [["Ag", "4c", 0, 0.0747, 0.25], ["Ag", "4c", 0, 0.7417, 0.25], ["Se", "4c", 0, 0.3913, 0.25]], "relaxed_in": "r²SCAN", "starting_structure": "a calculated one from the Materials Cloud three-dimensional crystals database, as copied in the data set Massive Atomic Diversity"}, "values": {"filled_shells": {"Ag 4d": {"electrons_per_atom": 9.9, "centre_eV": -4.23, "lower_mark_eV": -5.5, "upper_mark_eV": -2.9}, "Se 4p": {"electrons_per_atom": 4.8, "centre_eV": -3.12, "lower_mark_eV": -5.9, "upper_mark_eV": -0.6}}, "states_at_the_fermi_level_per_eV_per_atom": 0.098, "mean_states_per_eV_per_atom_in_ranges_from_the_fermi_level": {"−1.5 to 0 eV": 0.48, "−0.3 to 0 eV": 0.21, "0 to 0.3 eV": 0.038, "0 to 1.5 eV": 0.1}, "shares_at_the_fermi_level_percent": {"Se 4p": 70, "Ag 4d": 21, "the rest": 9}, "states_at_the_fermi_level_per_eV_per_atom_of_its_element": {"Ag 4d": 0.031, "Se 4p": 0.21}}, "ground_state": {"method": "r²SCAN", "program": "our DFT code", "energy_above_hull_meV_per_atom": 51, "magnetic_order": "none"}, "notes_on_the_results": {"notes": ["Within 1.5 eV of the Fermi level the density of states, per eV and atom and averaged over about 0.1 eV, is highest (0.68) at −1.20 eV. It stays above half of that from −2.48 to −0.28 eV. Within 1.5 eV of the Fermi level it is lowest (0.024) at +0.25 eV.", "The remaining notes are on the crystal's structure and ground state.", "The crystal lies 51 meV per atom above another structure of this formula, a measured one (COD 2230972) in space group P2_12_12_1."]}, "run_times": {"this_property": ["Our DFT code, r²SCAN single point with density of states (6 atoms, 648 k-points, 4,624-point k-mesh for the density of states): 20 s on 16 vCPUs (AMD EPYC)."]}}